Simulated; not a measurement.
{"formula": "NbVCo2Ge2", "space_group": "Pm", "property": "effective masses", "method": {"name": "r²SCAN without spin–orbit coupling or phonons, as the bare bands' conductivity masses, averaged over each edge's carriers at 300 K", "program": "The DFT code and BoltzTraP2 26.3.1", "known_error": "We have no test on the edges of a gap that may lie between d levels, whose masses depend strongly on the functional."}, "notes": ["A carrier's mass is the harmonic mean over directions.", "The distance to the next band is the least at one k-point, among the states within 0.1 eV of the edge.", "Coordinates of k are in the reciprocal axes of the conventional cell.", "The remaining notes are on the crystal's structure and ground state.", "r²SCAN puts the magnetic metals Cr, Fe and Co too low in energy beside many of their compounds, so one that has been made can seem unstable, most of all where that element is among its competing phases.", "In an intermetallic compound, boride, carbide or silicide of a transition metal, the gap in r²SCAN can be too wide as well as too narrow."], "caution": "Some of these results are doubtful; see the notes after them.", "values": {"electron_mass_mₑ": 0.5, "electron_masses_by_direction_mₑ": {"normal to the ab plane": 0.35, "along b": 0.63, "along a": 0.65}, "electron_density_of_states_mass_mₑ": 0.51, "effective_density_of_conduction_states_at_300_K_per_cm3": 9.2e+18, "conduction_bottom_at": "zone-boundary point k = (0, 0.5, 0.5)", "distance_to_the_next_conduction_band_eV": 0.08, "hole_mass_mₑ": 1.5, "hole_masses_by_direction_mₑ": {"at 7° from a": 1.3, "along b": 1.5, "at 7° from the normal to the ab plane": 1.6}, "hole_density_of_states_mass_mₑ": 2.4, "effective_density_of_valence_states_at_300_K_per_cm3": 9.1e+19, "valence_top_at": "zone-boundary point k = (0, 0.5, 0)", "distance_to_the_next_valence_band_eV": 0.0}, "structure": {"cell": {"a": 7.884, "b": 3.943, "c": 11.825, "beta": 109.45}, "sites": [["Nb", "1a", 0, 0, 0], ["Nb", "1a", 0.2496, 0, 0.4972], ["Nb", "1a", 0.5022, 0, 0.0009], ["Nb", "1b", 0.1238, 0.5, 0.747], ["V", "1a", 0.7498, 0, 0.4989], ["V", "1b", 0.3763, 0.5, 0.251], ["V", "1b", 0.6264, 0.5, 0.7488], ["V", "1b", 0.8759, 0.5, 0.2503], ["Co", "1a", 0.0541, 0, 0.6192], ["Co", "1a", 0.3168, 0, 0.1299], ["Co", "1a", 0.5677, 0, 0.6243], ["Co", "1a", 0.8153, 0, 0.131], ["Co", "1b", 0.1865, 0.5, 0.3692], ["Co", "1b", 0.4427, 0.5, 0.8715], ["Co", "1b", 0.6865, 0.5, 0.3745], ["Co", "1b", 0.9309, 0.5, 0.872], ["Ge", "1a", 0.1257, 0, 0.2491], ["Ge", "1a", 0.3805, 0, 0.7473], ["Ge", "1a", 0.6276, 0, 0.2546], ["Ge", "1a", 0.8692, 0, 0.7465], ["Ge", "1b", 0.2523, 0.5, 0.0024], ["Ge", "1b", 0.5058, 0.5, 0.4993], ["Ge", "1b", 0.7518, 0.5, 0.0024], ["Ge", "1b", 0.9924, 0.5, 0.4937]], "relaxed_in": "r²SCAN", "starting_structure": "a calculated one from the Open Quantum Materials Database"}, "ground_state": {"method": "r²SCAN", "program": "dft", "energy_above_hull_meV_per_atom": 15, "magnetic_order": "none"}, "notes_on_the_results": {"notes": ["HSE06 puts the conduction bottom at Γ, so the electrons' masses may differ from these."]}, "run_times": {"this_property": ["r²SCAN single point with band energies, 6 runs (24 atoms, 24 k-points): from 24 s (bands at 50 k-points) to 2.3 min (bands at 320 k-points) on 16 vCPUs (AMD EPYC), summing to 9.2 min.", "BoltzTraP2, band interpolation and Boltzmann transport (24 atoms, 16 bands, 715 irreducible k-points): 37 s on 4 vCPUs (AMD EPYC).", "Together these used 2.5 vCPU-hours."]}}